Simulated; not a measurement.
{"formula": "Na2In2GeS6", "space_group": "Cc", "property": "relaxed structure and ground state", "method": {"name": "PBE", "program": "VASP 6.6.1", "in_general": "The crystal is relaxed with density functional theory in VASP, a plane-wave PAW code, using PBE, a GGA functional, with spin. DFT starts from a learned potential's guess (PET-MAD or PET-OMat) where that lies near the starting structure, and from the starting structure too where the guess goes far. A few collinear magnetic orders are tried wherever a moment survives, and the relaxation keeps the starting symmetry unless such an order lowers it. All this is at 0 K, for perfectly ordered crystals, without zero-point energy, spin–orbit coupling, a Hubbard U or long-range dispersion forces. VASP gives the energies, forces and stresses, and our own optimiser moves the atoms and the cell, with the stress corrected for the finite cutoff."}, "structure": {"cell": {"a": 12.264, "b": 8.059, "c": 12.55, "beta": 108.51}, "sites": [["Na", "4a", 0, 0.0729, 0], ["Na", "4a", 0.2225, 0.2895, 0.6788], ["In", "4a", 0.0441, 0.4158, 0.318], ["In", "4a", 0.364, 0.0555, 0.0151], ["Ge", "4a", 0.2981, 0.2167, 0.2584], ["S", "4a", 0.0245, 0.2789, 0.4877], ["S", "4a", 0.223, -0.0009, 0.8218], ["S", "4a", 0.2238, 0.2324, 0.0723], ["S", "4a", 0.2543, 0.4498, 0.336], ["S", "4a", 0.4233, 0.1979, 0.6335], ["S", "4a", 0.4903, 0.2197, 0.3097]], "relaxed_in": "PBE", "starting_structure": "a measured one from the Crystallography Open Database", "before_relaxation": {"space_group": "Cc", "cell": {"a": 12.165, "b": 7.821, "c": 12.236, "beta": 108.66}, "sites": [["Na", "4a", 0, 0.0716, 0], ["Na", "4a", 0.2191, 0.316, 0.6571], ["In", "4a", 0.0347, 0.4207, 0.3075], ["In", "4a", 0.3517, 0.0651, 0.0025], ["Ge", "4a", 0.2895, 0.2224, 0.2519], ["S", "4a", 0.0154, 0.2778, 0.4767], ["S", "4a", 0.2127, 0.0024, 0.807], ["S", "4a", 0.2176, 0.2513, 0.0634], ["S", "4a", 0.2451, 0.4546, 0.3344], ["S", "4a", 0.4148, 0.1922, 0.6213], ["S", "4a", 0.4804, 0.2276, 0.3013]]}}, "values": {"volume_Å3_per_atom": 26.73, "density_g_per_cm3": 3.05, "formation_energy_eV_per_atom": -0.758, "band_gap_eV": 2.24, "least_direct_gap_eV": 2.24, "magnetic_order": "none"}, "measured": ["Measured at an unlisted temperature: a = 12.165 Å, b = 7.821 Å, c = 12.236 Å and β = 108.66° (Yohannan and Vidyasagar, Journal of Solid State Chemistry, 2016; COD 1561503). The relaxed volume is 6.6% larger. In the measured cell, the relaxed fractional coordinates put every atom within 0.27 Å of its measured place."], "notes_on_the_results": {"notes": ["Relaxed Na₂In₂GeS₆: space group Cc, 22 atoms in the primitive cell, 26.73 Å³ per atom, 3.05 g/cm³", "Neighbours: Na1 has 5 S at 2.85 to 3.07 Å [distorted NaS₅ trigonal bipyramid]. Na2 has 4 S (1 at 2.80, 2 at 2.82 and 1 at 2.95 Å) [NaS₄, with angles of 95 to 121°]. In1 and In2 have 4 S at 2.48 to 2.53 Å [InS₄ tetrahedron, angles 93 to 116°]. Ge has 4 S at 2.22 to 2.26 Å [GeS₄ tetrahedron, angles 104 to 115°]. S1 and S5 have 2 In at 2.48 to 2.49 Å (100 to 103° apart) and 2 Na at 2.80 to 2.86 Å. S2, S3 and S6 have 1 Ge at 2.22 to 2.24 Å, 1 In at 2.51 to 2.53 Å (Ge–S–In 100 to 104°) and 1 Na at 2.89 to 2.95 Å. S4 has 1 Ge at 2.26 Å, 1 In at 2.53 Å and 2 Na at 2.82 and 3.07 Å. The shortest In–Ge distance is 3.64 Å, Na–Ge 3.67 Å, In–In 3.81 Å and Na–In 3.99 Å.", "DFT ends in this structure both from the starting structure and from a learned potential's guess.", "Formation energy: −0.758 eV per atom, from bcc Na (space group Im-3m), tetragonal In (space group I4/mmm), Ge (space group Fd-3m) and orthorhombic S₈ (space group Fddd).", "Magnetism: no moments survive from a start with parallel spins.", "Band gap (PBE): 2.24 eV, direct, at Γ."]}, "run_times": {"this_calculation": ["The learned potential PET-MAD, first guess at the structure, which DFT may not use (22 atoms): 15 s on 4 vCPUs (AMD EPYC).", "VASP, PBE single point, 3 runs (22 atoms): from 77 s (15 k-points, spin-polarised, light settings) to 2.3 min (32 k-points) on 32 vCPUs (AMD EPYC), summing to 4.9 min.", "The learned potential PET-OMat, finite-difference Hessian to precondition DFT's relaxation, 2 runs (22 atoms): 9 to 10 s each on 4 vCPUs (AMD EPYC).", "VASP, PBE relaxation, 2 runs (22 atoms): 2.9 min (9 k-points, 6 steps) and 3.6 min (15 k-points, 4 steps) on 32 vCPUs.", "VASP, PBE single point with band energies (22 atoms, 18 k-points, bands at 55 k-points): 7.8 min on 32 vCPUs (AMD EPYC).", "Together these used 10 vCPU-hours."]}}